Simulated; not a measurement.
{"formula": "K2Cd3Br8", "space_group": "C2/m", "property": "Bader charges", "method": {"name": "r²SCAN+rVV10, with Bader's analysis of the density", "program": "our DFT code", "known_error": "In our tests on over 100 crystals, our DFT code's and VASP's mean charges of an element differed by 0.01 e in the median, and by about 0.3 e at most, in perchlorates, where our DFT code's match a calculation with all the electrons."}, "notes": ["A Bader charge is not an oxidation state: in a salt it's usually smaller, and in an alloy it also counts how the atoms share the space.", "Our own script averages the atoms' charges, and gives any maximum of the density on a bond between two like atoms of a non-metal or metalloid to those atoms.", "The remaining notes are on the crystal's structure and ground state.", "The gap of a halide in r²SCAN+rVV10 is typically 25 to 35% too narrow, by our tests."], "structure": {"cell": {"a": 15.673, "b": 8.107, "c": 7.072, "beta": 107.77}, "sites": [["K", "4i", 0.2611, 0, 0.833], ["Cd", "2a", 0, 0, 0], ["Cd", "4h", 0, 0.2597, 0.5], ["Br", "4i", 0.104, 0, 0.4042], ["Br", "4i", 0.3864, 0, 0.5503], ["Br", "8j", 0.1019, 0.2377, 0.8957]], "relaxed_in": "r²SCAN+rVV10", "starting_structure": "a calculated one from the Alexandria database"}, "values": {"mean_charges_e": {"K": 0.85, "Cd": 1.1, "Br": -0.62}, "mean_basin_volumes_Å3": {"K": 21.7, "Cd": 17.1, "Br": 38.6}}, "ground_state": {"method": "r²SCAN+rVV10", "program": "our DFT code", "energy_above_hull_meV_per_atom": 34, "magnetic_order": "none"}, "notes_on_the_results": {"notes": ["The basins leave out 6% of the cell, where the density is under 0.001 electrons per bohr³."]}, "run_times": {"this_property": ["Our DFT code, r²SCAN+rVV10 single point with Bader charges (13 atoms, 100 k-points): 22 s on 16 vCPUs (Intel Xeon)."]}}